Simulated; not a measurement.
{"compound": "Al(thf)Br3", "formula": "C4H8AlBr3O", "g_per_mol": 338.8, "ligands_with_charges_guessed_from_their_bond_lengths": {"thf": "C1CCOC1, bound by 1 O", "Br": "[Br-], bound by 1 Br"}, "crystal": "The start is a measured structure (at 100 K, Scholz et al., 2003, doi:10.1107/S1600536803008614; COD 2202132). Some of its sites were disordered, and only one of each was kept. As it's used here, it's in P2_1/m and is made of molecules, with 2 C4H8AlBr3O in a primitive cell.", "method": "Plane-wave PAW DFT in VASP 6.6.1, at 520 eV, without spin–orbit coupling. rev-vdW-DF2 relaxed the crystal, with its cell and in its starting symmetry unless a mode at Γ proved clearly unstable, and the free molecule. r²SCAN-D4, r²SCAN+rVV10 and, in all but the dearest crystals, PBE0-D4 are single points on those structures. The compound is taken to stay this crystal and to evaporate whole: melting, other crystal forms, the loss of a ligand and decomposition weren't calculated, so a value doesn't show that it can be sublimed. Each molecule is in a cube that keeps it over 9 Å from its images, with a dipole correction. The crystal's k-mesh is 3×2×2 for its energies, in a primitive cell of 6.4×7.4×10.7 Å. PBE0's exact exchange is cut off at 7 Å in both phases. No larger or smaller molecule was tried in the vapour. Every method shares rev-vdW-DF2's harmonic vibrations. The crystal has no thermal expansion or disorder, which overstates the entropy of sublimation and the pressure. The gas is ideal, with one conformer and any mirror image. Above its melting point the real pressure is the liquid's, which is lower. The vibrations come from finite differences, of 0.015 Å in the gas and 0.015 Å in the crystal, in a cell of 102 atoms at one k-point, with Phonopy and no dipole–dipole correction. Imaginary modes count as real, and none as under 8 cm⁻¹. By our own approximation, each group that can turn has a weak further spring, so that its entropy tends to a free rotor's and doesn't grow without limit.", "known_errors": ["In a check against measurements, rev-vdW-DF2 met our marks for enthalpies and temperatures, but missed our mark for changes between like compounds. They're mostly halides, carbonyls, cyclopentadienyls and β-diketonates, with no amide or alkoxide. Some vibrations, single points and gases' shapes were redone after its first scores.", "On 69 measured crystals the enthalpy's mean error was 13% in rev-vdW-DF2, 13% in r²SCAN-D4, 19% in r²SCAN+rVV10 and 11% in PBE0-D4, with biases of +8%, +3%, +17% and +3%. Part of that is the measurements', as two of one compound differ by 13% on average, in the 39 that have several. In rev-vdW-DF2 the change between 92 like pairs was off by 14 kJ/mol (81% of its mean size), with the right sign in 40 of the 53 changes of 10 kJ/mol or more.", "On 29, the kelvins at which a measured pressure is reached were off by 8%, 12%, 8% and 12%, in that order of methods, and the pressures by a mean 1.0, 1.6, 1.0 and 1.7 powers of ten. For the 16 metal-organics, hypothetical packings included, log10 of the calculated pressure over the measured one averaged +1.2, +1.9, +0.1 and +2.4, and 9 M(acac)3's entropies of sublimation were 12 to 20% too high, which r²SCAN+rVV10's high enthalpies offset.", "Hypothetical packings were off by 24% in 25 enthalpies and 15% in 6 temperatures, in rev-vdW-DF2. The worst temperature, ZrBr4's, was off by -44%.", "A second DFT program, our DFT code, repeated 44 early crystals' static energies on the same structures. It differed by a mean 1.5% in r²SCAN+rVV10, but was always lower in rev-vdW-DF2: by 4 to 7% for compounds with carbon, and by up to 18% for halides.", "In small crystals, 680 eV (six tested) or finer grids (five) moved the static energies by 0.6% at most. Another 3 Å on the least vacuum and the mesh's least repeat (eleven) moved them by up to 0.3%, or 2% in SbI3. A larger cell for the vibrations moved six crystals' entropies by up to 1.6%, and their lowest optical modes by up to 7%, but in 39 whose first cell had forces of over 0.04 eV/Å it moved the entropy by up to 6%, and in 17 of those a low mode by 10 to 58%. ", "For a random 30 early molecules of over 35 atoms, a longer search of the gas's shapes, from another seed, gained at most 0.6 kJ/mol (0.3% of the static energy). "], "spin": {"net_unpaired_electrons": "0", "about": "No other spin of the crystal's own molecule was calculated."}, "sublimation": [{"change": "Al(thf)Br3, crystal → Al(thf)Br3, gas", "static_energy_kJ_per_mol": {"rev-vdW-DF2": 107.1, "r²SCAN-D4": 95.2, "r²SCAN+rVV10": 105.8, "PBE0-D4": 103.1, "range": "11.9 kJ/mol, 12% of their mean size"}, "enthalpy_at_298_K_kJ_per_mol": {"rev-vdW-DF2": 103.2, "r²SCAN-D4": 91.2, "r²SCAN+rVV10": 101.8, "PBE0-D4": 99.1, "range": "12.0 kJ/mol, 12% of their mean size"}, "entropy_at_298_K_and_1_bar_J_per_mol_K": 197, "zero_point_change_kJ_per_mol": -0.7}], "vapour_pressure_over_the_crystal": {"°C": [25, 75, 125, 175], "log10_Pa": {"r²SCAN-D4": [-0.7, 1.6, 3.3, 4.6], "r²SCAN+rVV10": [-2.5, 0.0, 1.9, 3.4], "PBE0-D4": [-2.1, 0.4, 2.3, 3.7]}, "K_at_which_it_is_133_Pa_(1_Torr)": {"rev-vdW-DF2": 410, "r²SCAN-D4": 362, "r²SCAN+rVV10": 404, "PBE0-D4": 393, "range": "48 K, 12% of their mean size"}}, "parts_of_the_first_static_energy_kJ_per_mol": {"parting_the_rigid_molecules_in_rev-vdW-DF2": 115.6, "their_relaxing_in_the_gas_in_rev-vdW-DF2": -8.4, "the_D4_term_of_r²SCAN-D4": 43.0, "the_D4_term_of_PBE0-D4": 82.0}, "in_rev-vdW-DF2": {"mean_bonds_Å": {"measured": {"Al–Br": 2.263, "Al–O": 1.823}, "relaxed_crystal": {"Al–Br": 2.298, "Al–O": 1.846}, "gas": {"Al–Br": 2.287, "Al–O": 1.897}}, "crystal": {"stability": "In its first symmetry it had an imaginary mode at Γ, so it was pushed along that and relaxed again. That lowered it by 3.4 kJ/mol, and every value is of this lower form, of which the measured one may be an average.", "density_g_per_cm3": 2.339, "short_contacts_between_molecules_Å": {"Br···H": 2.87, "Br···Br": 3.78, "Br···O": 3.47, "Br···Al": 4.12}, "lowest_optical_modes_at_Γ_cm-1": "20 29 34 37 38 43 43 48 48 53 70 75", "space_group": "P2_1", "hall_symbol": "P 2yb", "cell_Å_and_degrees": [6.366, 10.723, 7.362, 90.0, 106.807, 90.0], "fractional_sites": "Br 0.7375 0.7414 0.9495; Br 0.1386 0.5728 0.7341; Br 0.1236 0.9294 0.7465; Al 0.0736 0.7470 0.8921; O 0.2858 0.7484 0.1242; C 0.3734 0.6368 0.2443; C 0.3706 0.8657 0.2317; C 0.5630 0.6891 0.4007; C 0.4829 0.8203 0.4313; H 0.2391 0.6012 0.2962; H 0.4186 0.5681 0.1514; H 0.2286 0.9270 0.2193; H 0.4838 0.9076 0.1611; H 0.7129 0.6934 0.3546; H 0.5965 0.6317 0.5298; H 0.6190 0.8824 0.5040; H 0.3660 0.8159 0.5160"}, "gas": {"Al(thf)Br3": {"search": "The learned potential OrbMol-v2 relaxed 16 shaken starts, with any groups turned, and no other isomer tried. DFT relaxed the shape that it has in the crystal's start, and the potential's lowest. The second ended lower, by 5.7 kJ/mol.", "ligand_atoms_at_bonding_distance": "Al has 3 Br and 1 O", "dipole_D": 7.71, "symmetry_within_0.3_Å": {"symmetry_number": 1, "is_chiral": true}, "lowest_modes_cm-1": "28 40 62 75 90 103 114 193 199 245 264 373", "structure_Å": "Br -1.474 0.433 -1.885; Br -1.009 -1.254 1.555; Br 1.958 -1.109 -0.916; Al -0.028 -0.209 -0.240; O 0.488 1.442 0.539; C 1.660 1.531 1.452; C -0.552 2.425 0.958; C 1.453 2.847 2.178; C -0.074 2.917 2.311; H 1.614 0.663 2.128; H 2.553 1.473 0.819; H -1.514 1.897 0.975; H -0.564 3.207 0.186; H 1.830 3.687 1.574; H 1.969 2.856 3.147; H -0.442 3.929 2.527; H -0.423 2.239 3.107"}}}, "run_times": ["r²SCAN single point on a molecule, to choose its spin, in VASP (17 atoms): 58 s on 16 vCPUs (AMD EPYC).", "rev-vdW-DF2 relaxation of a crystal and its cell in VASP, 2 runs (34 atoms): 154 to 366 s each on 16 vCPUs (AMD EPYC, Intel Xeon).", "rev-vdW-DF2 force constants of a crystal by finite differences in VASP, 2 runs (102 atoms): 1,731 to 3,402 s each on 16 vCPUs (AMD EPYC, Intel Xeon).", "phonons and free energies from the force constants, in Phonopy, 2 runs (34 atoms): 3 s each on 4 vCPUs (AMD EPYC).", "single points on a crystal, up to r²SCAN+rVV10, in VASP (34 atoms): 96 s on 16 vCPUs (AMD EPYC).", "single points on a crystal, up to PBE0, in VASP (34 atoms): 740 s on 16 vCPUs (AMD EPYC).", "rev-vdW-DF2 single point on a molecule in its crystal's shape, in VASP (17 atoms): 63 s on 16 vCPUs (AMD EPYC).", "a search of a molecule's shapes, with the learned potential OrbMol-v2 (17 atoms): 21 s on 8 vCPUs (AMD EPYC).", "rev-vdW-DF2 relaxation of a molecule in VASP, 2 runs (17 atoms): 200 to 383 s each on 16 vCPUs (AMD EPYC).", "rev-vdW-DF2 force constants of a molecule by finite differences in VASP, 2 runs (17 atoms): 1,072 to 5,795 s each on 16 vCPUs (AMD EPYC).", "single points on a molecule, up to r²SCAN+rVV10, in VASP (17 atoms): 280 s on 16 vCPUs (AMD EPYC).", "single points on a molecule, up to PBE0, in VASP (17 atoms): 119 s on 16 vCPUs (AMD EPYC)."]}